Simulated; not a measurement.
{"formula": "SrCd2Br6·8H2O", "space_group": "P2_12_12", "property": "electric field gradients and quadrupole couplings", "method": {"name": "r²SCAN+rVV10", "program": "dft", "known_error": "In our tests on 74 crystals, 83 quadrupole couplings of various elements lay typically 10% from the measured ones, and within 25% four times in five, though small ones can be far off."}, "notes": ["The gradients are for atoms at rest. Vzz is the tensor's principal value of largest size. A coupling is the size of eQVzz/h, for the isotope's tabulated quadrupole moment Q (Stone, IAEA, INDC(NDS)-0833, 2021). A site's number counts its element's sites in the structure's order.", "Our tests had no ²H. Where water or a CH₃, NH₃ or NH₄ group turns, a measured coupling is an average, and can be far smaller.", "The remaining notes are on the crystal's structure and ground state.", "The gap in r²SCAN+rVV10 is typically 20 to 30% too narrow, by our tests."], "caution": "Some of these results are doubtful; see the notes after them.", "structure": {"cell": {"a": 4.09, "b": 24.381, "c": 8.686}, "sites": [["Sr", "2a", 0, 0, 0.1904], ["Cd", "4c", -0.0164, 0.3033, 0.3563], ["O", "2a", 0, 0, 0.4841], ["O", "2b", 0, 0.5, 0.01], ["O", "4c", 0.0128, 0.9113, 1.0159], ["O", "4c", 0.0017, 0.351, 0.8824], ["O", "4c", -0.0038, 0.5613, 0.7048], ["H", "4c", -0.0982, 0.973, 0.5525], ["H", "4c", -0.001, 0.5993, 0.7445], ["H", "4c", -0.0328, 0.5643, 0.5939], ["H", "4c", -0.0194, 0.5311, 0.08], ["H", "4c", 0.0213, 0.0898, 0.9052], ["H", "4c", 0.2036, 0.6391, 0.933], ["H", "4c", 0.0053, 0.3113, 0.8699], ["H", "4c", 0.1932, 0.8851, 1.0371], ["Br", "4c", 0.0319, 0.5854, 0.3089], ["Br", "4c", -0.0144, 0.2152, 0.847], ["Br", "4c", -0.0193, 0.1876, 0.4215]], "relaxed_in": "r²SCAN+rVV10", "starting_structure": "a calculated one from the Materials Project"}, "values": {"sites": {"Sr": {"Vzz_1e21_V_per_m2": 3.23, "asymmetry": 0.43, "isotope": "87Sr", "quadrupole_coupling_size_MHz": 23.8, "highest_NQR_line_MHz": 3.91}, "Cd": {"Vzz_1e21_V_per_m2": -2.09, "asymmetry": 0.41}, "O1": {"Vzz_1e21_V_per_m2": -15.3, "asymmetry": 0.72, "isotope": "17O", "quadrupole_coupling_size_MHz": 9.46, "highest_NQR_line_MHz": 2.62}, "O2": {"Vzz_1e21_V_per_m2": -14.1, "asymmetry": 0.76, "isotope": "17O", "quadrupole_coupling_size_MHz": 8.71, "highest_NQR_line_MHz": 2.4}, "O3": {"Vzz_1e21_V_per_m2": -12.7, "asymmetry": 0.91, "isotope": "17O", "quadrupole_coupling_size_MHz": 7.83, "highest_NQR_line_MHz": 2.1}, "O4": {"Vzz_1e21_V_per_m2": -13.2, "asymmetry": 0.81, "isotope": "17O", "quadrupole_coupling_size_MHz": 8.18, "highest_NQR_line_MHz": 2.23}, "O5": {"Vzz_1e21_V_per_m2": -12.9, "asymmetry": 0.84, "isotope": "17O", "quadrupole_coupling_size_MHz": 7.99, "highest_NQR_line_MHz": 2.17}, "H1": {"Vzz_1e21_V_per_m2": 3.87, "asymmetry": 0.14, "isotope": "2H", "quadrupole_coupling_size_MHz": 0.267, "highest_NQR_line_MHz": 0.21}, "H2": {"Vzz_1e21_V_per_m2": 3.1, "asymmetry": 0.14, "isotope": "2H", "quadrupole_coupling_size_MHz": 0.214, "highest_NQR_line_MHz": 0.168}, "H3": {"Vzz_1e21_V_per_m2": 3.9, "asymmetry": 0.1, "isotope": "2H", "quadrupole_coupling_size_MHz": 0.27, "highest_NQR_line_MHz": 0.209}, "H4": {"Vzz_1e21_V_per_m2": 3.76, "asymmetry": 0.11, "isotope": "2H", "quadrupole_coupling_size_MHz": 0.26, "highest_NQR_line_MHz": 0.202}, "H5": {"Vzz_1e21_V_per_m2": 3.94, "asymmetry": 0.09, "isotope": "2H", "quadrupole_coupling_size_MHz": 0.272, "highest_NQR_line_MHz": 0.21}, "H6": {"Vzz_1e21_V_per_m2": 3.58, "asymmetry": 0.1, "isotope": "2H", "quadrupole_coupling_size_MHz": 0.247, "highest_NQR_line_MHz": 0.192}, "H7": {"Vzz_1e21_V_per_m2": 3.79, "asymmetry": 0.11, "isotope": "2H", "quadrupole_coupling_size_MHz": 0.262, "highest_NQR_line_MHz": 0.204}, "H8": {"Vzz_1e21_V_per_m2": 2.89, "asymmetry": 0.11, "isotope": "2H", "quadrupole_coupling_size_MHz": 0.2, "highest_NQR_line_MHz": 0.155}, "Br1": {"Vzz_1e21_V_per_m2": 14.0, "asymmetry": 0.65, "Vzz_axis": "at 43° to the line to its nearest atom, an H", "isotope": "79Br", "quadrupole_coupling_size_MHz": 105, "highest_NQR_line_MHz": 56.0}, "Br2": {"Vzz_1e21_V_per_m2": -13.7, "asymmetry": 0.72, "Vzz_axis": "at 25° to the line to its nearest atom, an H", "isotope": "79Br", "quadrupole_coupling_size_MHz": 102, "highest_NQR_line_MHz": 55.2}, "Br3": {"Vzz_1e21_V_per_m2": 5.08, "asymmetry": 0.67, "Vzz_axis": "at 39° to its shortest bond (to Cd)", "isotope": "79Br", "quadrupole_coupling_size_MHz": 37.9, "highest_NQR_line_MHz": 20.3}}}, "ground_state": {"method": "r²SCAN+rVV10", "program": "dft", "energy_above_hull_meV_per_atom": 0, "magnetic_order": "none"}, "notes_on_the_results": {"notes": ["By Löwdin's projections, Br1's p orbital along the axis of Vzz holds 1.83 electrons, and the two across it 1.91 each on average; Br2's p orbital along the axis of Vzz holds 1.92 electrons, and the two across it 1.85 each on average; Br3's p orbital along the axis of Vzz holds 1.86 electrons, and the two across it 1.89 each on average. These counts move charge from anions to cations, so they compare only between sites with like neighbours, and to about 0.03 electron. In our tests an imbalance of under 0.2 electron followed the gradient poorly.", "Where the asymmetry is near 1, Vzz's sign and axis say little."]}, "run_times": {"this_property": ["r²SCAN+rVV10 single point with electric field gradients (66 atoms, 56 k-points): 36 s on 16 vCPUs (AMD EPYC).", "r²SCAN+rVV10 single point (66 atoms, 56 k-points): 70 s on 16 vCPUs (AMD EPYC).", "Together these used 28 vCPU-minutes."]}}